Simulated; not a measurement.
{"formula": "RbNaTl2Cl4", "space_group": "P2/m", "property": "refractive index and optical absorption", "method": {"name": "r²SCAN+rVV10 by independent particles, moved to HSE06's gap, without excitons, local fields, phonons or spin–orbit coupling", "program": "dft", "known_error": "In our tests on 54 crystals with direct gaps over 1.2 eV, it missed the refractive index measured below the gap by 3% on average, while Abbe numbers were about a quarter too high, and absorption near the edge was often only half the measured."}, "notes": ["If p, d or f levels of Tl form a band edge, spin–orbit coupling mixes them, which can brighten a weak or forbidden transition, though not one that parity forbids, and can shrink the spread between polarisations.", "The onsets share the error of HSE06's gap. In our tests on ten halides of Tl or Pb, HSE06 without spin–orbit coupling missed the measured gap by 0.3 eV on average, either way.", "In our tests on five halides of Tl or Pb, HSE06's gap with the coupling was 0.4 to 1.0 eV narrower than the measured one.", "Coordinates of k are in the reciprocal axes of the conventional cell.", "The remaining notes are on the crystal's structure and ground state.", "Without spin–orbit coupling, the gap in r²SCAN+rVV10 of a halide of Tl or Pb is typically about 10% too narrow.", "With spin–orbit coupling a gap in r²SCAN+rVV10 is usually too narrow, so it needn't be nearer the real one than the gap without."], "caution": "Some of these results are doubtful; see the notes after them.", "structure": {"cell": {"a": 7.602, "b": 4.367, "c": 7.745, "beta": 108.84}, "sites": [["Rb", "1a", 0, 0, 0], ["Na", "1e", 0.5, 0.5, 0], ["Tl", "1f", 0, 0.5, 0.5], ["Tl", "1g", 0.5, 0, 0.5], ["Cl", "2m", 0.2746, 0, 0.7726], ["Cl", "2n", 0.2688, 0.5, 0.2358]], "relaxed_in": "r²SCAN+rVV10", "starting_structure": "a calculated one from the Alexandria database"}, "values": {"refractive_index_at_long_wavelengths": 1.83, "electronic_permittivity": 3.35, "refractive_index_at_589_nm": 1.88, "refractive_index_at_589_nm_by_polarisation": {"at 7° from a": 1.87, "along b": 1.87, "nearly perpendicular to the ab plane": 1.89}, "birefringence_at_long_wavelengths": 0.019, "birefringence_at_589_nm": 0.021, "abbe_number": 25, "onset_of_direct_absorption_at_1_per_μm_eV": 4.25, "onset_above_band_gap_eV": 0.29, "onset_of_direct_absorption_at_10_per_μm_eV": 4.95, "direct_absorption_at_589_nm_per_μm": 0, "efficiency_of_an_ideal_solar_cell_0.5_μm_thick_by_direct_absorption_percent": 0.0}, "ground_state": {"method": "r²SCAN+rVV10", "program": "dft", "energy_above_hull_meV_per_atom": 58, "magnetic_order": "none"}, "notes_on_the_results": {"notes": ["Every transition is moved up by 0.59 eV, which makes the least direct gap 4.14 eV, as in HSE06. The band gap in HSE06 is 3.96 eV, and without phonons nothing is absorbed between the two.", "The transition across r²SCAN+rVV10's least direct gap, at the zone-boundary point k = (0, 0, 0.5), is weak: its Kane energy 2|p|²/m is 0.83 eV, as a mean over polarisations. The first transition at that point whose mean Kane energy is 1 eV or more lies 1.31 eV higher.", "Some polarisation reaches 1 per μm at 4.18 eV, and at 4.78 eV all of them do, a spread of 0.60 eV. The first polarisation lies nearly perpendicular to the ab plane and the last along b, 90° apart.", "Up to 11 eV, the mean ε₂, smoothed by 0.1 eV, has peaks of 5.7 at 6.4 eV and 3.7 at 8.5 eV.", "Spin–orbit coupling, which is left out, narrows the least direct gap by 0.21 eV, and may move the onsets by as much."]}, "run_times": {"this_property": ["HSE06 single point with band energies (8 atoms, 30 k-points, bands at 8 k-points): 14 s on 16 vCPUs (Intel Xeon).", "r²SCAN+rVV10 single point with independent-particle optics (8 atoms, 80 k-points, 79 bands, k·p interpolation between the k-points): 47 s on 4 vCPUs (Intel Xeon).", "r²SCAN+rVV10 single point with independent-particle optics (8 atoms, 80 k-points, 1 k-point for the optics, 21 empty bands): 28 s on 4 vCPUs (Intel Xeon).", "Together these used 8.7 vCPU-minutes."]}}